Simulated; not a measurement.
{"formula": "HfTiNi2Sn2", "space_group": "Pm", "property": "effective masses", "method": {"name": "r²SCAN without spin–orbit coupling or phonons, as the bare bands' conductivity masses, averaged over each edge's carriers at 300 K", "program": "The DFT code and BoltzTraP2 26.3.1", "known_error": "We have no test on the edges of a gap that may lie between d levels, whose masses depend strongly on the functional."}, "notes": ["A carrier's mass is the harmonic mean over directions.", "The distance to the next band is the least at one k-point, among the states within 0.1 eV of the edge.", "Spin–orbit coupling on its heavy atoms can change the masses markedly.", "Coordinates of k are in the reciprocal axes of the conventional cell.", "The remaining notes are on the crystal's structure and ground state.", "In an intermetallic compound, boride, carbide or silicide of a transition metal, the gap in r²SCAN can be too wide as well as too narrow."], "structure": {"cell": {"a": 8.479, "b": 4.24, "c": 12.715, "beta": 109.46}, "sites": [["Hf", "1a", 0, 0, 0], ["Hf", "1a", 0.2496, 0, 0.4986], ["Hf", "1a", 0.5015, 0, 0.0013], ["Hf", "1b", 0.1244, 0.5, 0.7485], ["Ti", "1a", 0.7504, 0, 0.5], ["Ti", "1b", 0.3756, 0.5, 0.2512], ["Ti", "1b", 0.6261, 0.5, 0.75], ["Ti", "1b", 0.8757, 0.5, 0.2501], ["Ni", "1a", 0.0573, 0, 0.6217], ["Ni", "1a", 0.3159, 0, 0.1293], ["Ni", "1a", 0.5657, 0, 0.6245], ["Ni", "1a", 0.8144, 0, 0.1296], ["Ni", "1b", 0.1873, 0.5, 0.3717], ["Ni", "1b", 0.441, 0.5, 0.8733], ["Ni", "1b", 0.6864, 0.5, 0.3747], ["Ni", "1b", 0.9331, 0.5, 0.8732], ["Sn", "1a", 0.1254, 0, 0.2498], ["Sn", "1a", 0.38, 0, 0.7487], ["Sn", "1a", 0.6272, 0, 0.2542], ["Sn", "1a", 0.8695, 0, 0.7474], ["Sn", "1b", 0.2518, 0.5, 0.0026], ["Sn", "1b", 0.5052, 0.5, 0.5], ["Sn", "1b", 0.7512, 0.5, 0.0018], ["Sn", "1b", 0.9933, 0.5, 0.4956]], "relaxed_in": "r²SCAN", "starting_structure": "a calculated one from the Open Quantum Materials Database"}, "values": {"electron_mass_mₑ": 0.71, "electron_masses_by_direction_mₑ": {"at 2° from the normal to the ab plane": 0.66, "across that direction": 0.73}, "electron_density_of_states_mass_mₑ": 1.8, "effective_density_of_conduction_states_at_300_K_per_cm3": 6e+19, "conduction_bottom_at": "zone-boundary point k = (0, 0.5, 0.5)", "distance_to_the_next_conduction_band_eV": 0.0, "hole_mass_mₑ": 1.0, "hole_masses_by_direction_mₑ": {"at 19° from a": 0.99, "along b": 1.0, "at 19° from the normal to the ab plane": 1.1}, "hole_density_of_states_mass_mₑ": 3.7, "effective_density_of_valence_states_at_300_K_per_cm3": 1.8e+20, "valence_top_at": "Γ", "distance_to_the_next_valence_band_eV": 0.0}, "ground_state": {"method": "r²SCAN", "program": "dft", "energy_above_hull_meV_per_atom": 9, "magnetic_order": "none"}, "notes_on_the_results": {"notes": ["The conduction band comes within 0.02 eV of its bottom at Γ too.", "Two bands meet at the conduction bottom, to within 5 meV.", "Three bands meet at the valence top, to within 5 meV."]}, "run_times": {"this_property": ["r²SCAN single point with band energies, 6 runs (24 atoms, 60 k-points): from 63 s (bands at 42 k-points) to 3.2 min (bands at 320 k-points) on 16 vCPUs (AMD EPYC), summing to 15 min.", "BoltzTraP2, band interpolation and Boltzmann transport (24 atoms, 12 bands, 797 irreducible k-points): 31 s on 4 vCPUs (AMD EPYC).", "Together these used 4.1 vCPU-hours."]}}